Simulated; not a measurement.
{"formula": "Li2PdO2", "space_group": "Immm", "property": "band gap under pressure", "method": {"name": "r²SCAN, from cells of slightly less and more volume with the shape and atoms relaxed, at 0 K", "program": "dft", "known_error": "In our tests of r²SCAN on nine mostly stiff crystals without moments, the gap's dE/d ln V was on average 1.0 eV from the measured one and its dE/dP 7 meV per GPa, though a soft crystal's error per GPa can be many times that."}, "notes": ["The remaining notes are on the crystal's structure and ground state.", "In our tests on compounds of Rh, Ir, Pd, Pt or Au with oxygen or a halogen, the gap in r²SCAN was typically 30 to 50% narrower than HSE06's, which may itself be too wide."], "values": {"gap_slope_with_pressure_meV_per_GPa": 16.3, "gap_slope_with_log_volume_eV": -1.6, "least_direct_gap_slope_with_log_volume_eV": -1.53, "hydrostatic_bulk_modulus_GPa": 98.1}, "structure": {"cell": {"a": 2.991, "b": 3.743, "c": 9.203}, "sites": [["Li", "4i", 0, 0, 0.2992], ["Pd", "2a", 0, 0, 0], ["O", "4j", 0.5, 0, 0.1509]], "relaxed_in": "r²SCAN", "starting_structure": "a measured one from the Crystallography Open Database"}, "ground_state": {"method": "r²SCAN", "program": "dft", "energy_above_hull_meV_per_atom": 0, "band_gap_eV": 1.61, "magnetic_order": "none"}, "notes_on_the_results": {"notes": ["With 2% less and more volume (steps of 0.02 in ln V), and the shape and atoms relaxed, the pressure changes by +2.05 and −1.87 GPa, which is a bulk modulus of 98.1 GPa. Each 1% of volume changes a by 0.18%, b by 0.50% and c by 0.33%.", "The r²SCAN gap changes by +32 meV when squeezed and by −32 meV when stretched, so dE/d ln V is −1.60 eV and dE/dP is 16.3 meV per GPa.", "The least direct gap changes by +31 meV when squeezed and by −30 meV when stretched, so its dE/d ln V is −1.53 eV and its dE/dP is 15.6 meV per GPa."]}, "run_times": {"this_property": ["r²SCAN relaxation in a fixed cell, 6 runs (5 atoms, 800 k-points): from 11 s (3 steps) to 14 s (4 steps) on 4 vCPUs (AMD EPYC), summing to 73 s.", "r²SCAN single point with band energies, 3 runs (5 atoms, 200 k-points): from 6 s (bands at 99 k-points) to 7 s (bands at 81 k-points) on 4 vCPUs (AMD EPYC), summing to 19 s.", "Together these used 6.1 vCPU-minutes."]}}